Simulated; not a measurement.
{"formula": "Rb3LaY2Te6", "space_group": "C2/m", "property": "electric field gradients and quadrupole couplings", "method": {"name": "r²SCAN+rVV10", "program": "dft", "known_error": "In our tests on 74 crystals, 83 quadrupole couplings of various elements lay typically 10% from the measured ones, and within 25% four times in five, though small ones can be far off."}, "notes": ["The gradients are for atoms at rest. Vzz is the tensor's principal value of largest size. A coupling is the size of eQVzz/h, for the isotope's tabulated quadrupole moment Q (Stone, IAEA, INDC(NDS)-0833, 2021). A site's number counts its element's sites in the structure's order.", "Spin–orbit coupling is left out, which can move the gradients at and beside Te. In our tests it moved some heavy elements' by next to nothing, and Bi's in Bi₂Se₃ by over half.", "The remaining notes are on the crystal's structure and ground state.", "The gap in r²SCAN+rVV10 is typically 20 to 30% too narrow, by our tests.", "With spin–orbit coupling a gap in r²SCAN+rVV10 is usually too narrow, so it needn't be nearer the real one than the gap without."], "structure": {"cell": {"a": 7.904, "b": 13.691, "c": 8.835, "beta": 107.38}, "sites": [["Rb", "2a", 0, 0, 0], ["Rb", "4g", 0, 0.3368, 0], ["La", "2d", 0, 0.5, 0.5], ["Y", "4h", 0, 0.1671, 0.5], ["Te", "4i", 0.2234, 0, 0.7036], ["Te", "8j", 0.2407, 0.3278, 0.7051]], "relaxed_in": "r²SCAN+rVV10", "starting_structure": "a calculated one from the Alexandria database"}, "values": {"sites": {"Rb1": {"Vzz_1e21_V_per_m2": -3.34, "asymmetry": 0.05, "isotope": "87Rb", "quadrupole_coupling_size_MHz": 10.8, "highest_NQR_line_MHz": 5.4}, "Rb2": {"Vzz_1e21_V_per_m2": -3.2, "asymmetry": 0.08, "isotope": "87Rb", "quadrupole_coupling_size_MHz": 10.3, "highest_NQR_line_MHz": 5.16}, "La": {"Vzz_1e21_V_per_m2": 2.12, "asymmetry": 0.11, "Vzz_axis": "at 60° to its shortest bond (to Te)", "isotope": "139La", "quadrupole_coupling_size_MHz": 10.6, "highest_NQR_line_MHz": 2.27}, "Y": {"Vzz_1e21_V_per_m2": 0.24, "asymmetry": 0.35}, "Te1": {"Vzz_1e21_V_per_m2": -3.76, "asymmetry": 0.35}, "Te2": {"Vzz_1e21_V_per_m2": -3.69, "asymmetry": 0.29}}}, "ground_state": {"method": "r²SCAN+rVV10", "program": "dft", "energy_above_hull_meV_per_atom": 4, "magnetic_order": "none"}, "run_times": {"this_property": ["r²SCAN+rVV10 single point with electric field gradients (12 atoms, 100 k-points): 14 s on 16 vCPUs (Intel Xeon)."]}}